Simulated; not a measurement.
{"formula": "Sr2Au3Ga", "space_group": "Fmmm", "property": "Bader charges", "method": {"name": "r²SCAN, with Bader's analysis of the density", "program": "our DFT code", "known_error": "In our tests on over 100 crystals, our DFT code's and VASP's mean charges of an element differed by 0.01 e in the median, and by about 0.3 e at most, in perchlorates, where our DFT code's match a calculation with all the electrons."}, "notes": ["Sites are numbered by element in the order of the structure's list, and are given only where an element's atoms differ by 0.05 e or more.", "A Bader charge is not an oxidation state: in a salt it's usually smaller, and in an alloy it also counts how the atoms share the space.", "Our own script averages the atoms' charges, and gives any maximum of the density on a bond between two like atoms of a non-metal or metalloid to those atoms.", "Electrons between the atoms, as in an electride, count as an atom's unless the density has a maximum there.", "The values leave out spin–orbit coupling."], "structure": {"cell": {"a": 8.229, "b": 9.273, "c": 15.981}, "sites": [["Sr", "8f", 0.25, 0.25, 0.25], ["Sr", "8g", 0.2412, 0, 0], ["Au", "8i", 0, 0, 0.1733], ["Au", "16m", 0, 0.2374, 0.4132], ["Ga", "8i", 0, 0, 0.333]], "relaxed_in": "r²SCAN", "starting_structure": "a calculated one from the Alexandria database"}, "values": {"mean_charges_e": {"Sr": 1.44, "Au": -0.97, "Ga": 0.02}, "charges_of_unlike_sites_e": {"Au1": -1.01, "Au2": -0.95}, "mean_basin_volumes_Å3": {"Sr": 19.2, "Au": 30.7, "Ga": 21.8}}, "ground_state": {"method": "r²SCAN", "program": "our DFT code", "energy_above_hull_meV_per_atom": 16, "magnetic_order": "none"}, "notes_on_the_results": {"notes": ["The remaining notes are on the crystal's structure and ground state.", "Another structure of this formula, one from Alexandria in space group Pmm2, lies 11 meV per atom below the crystal."]}, "run_times": {"this_property": ["Our DFT code, r²SCAN single point with Bader charges (12 atoms, 288 k-points): 9 s on 16 vCPUs (AMD EPYC)."]}}